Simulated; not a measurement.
{"series": "Ions by the loss of NH2 from SiClₙ(NH2), in the gas", "what_changes": "the number of Cl ligands, n", "about": "These values are gathered from the members' own records, and the series may have further members that aren't given here. A pair of members is compared in the methods that have both. The methods disagree on it if two put it in opposite orders, each by more than any stated margin, and it's otherwise too close to tell if one is within that margin. Signs are counted likewise. A percentage is null where the mean size is within the margin. Agreement between methods doesn't show that they're right.", "quantities": [{"quantity": "the threshold at 0 K of dissociative attachment, with the electron on what is lost, in eV", "methods_and_checks": ["A threshold is the least energy that an electron has to bring for the parts at rest, with no barrier or resonance calculated, and a negative one means that the step gives out energy. Single points in PySCF, in a triple-zeta basis with diffuse functions (quadruple zeta for CCSD(T)), on ωB97X-D3(BJ) structures, with a shared spin–orbit shift and, unless the value is vertical, zero-point energy. A member may never have been made. Each ion has the lowest form that any start reached. Other isomers weren't searched for, and may lie lower. Thresholds of attachment aren't checked against measurements."], "members": [{"member": "e⁻ + Si(NH2) → Si + NH2⁻", "ωB97M-V": 3.76, "PBE0-D3(BJ)": 3.8, "r²SCAN-D4": 3.76, "B2GP-PLYP-D3(BJ)": 3.69, "CCSD(T)": 3.62}, {"member": "e⁻ + SiCl(NH2) → SiCl + NH2⁻", "ωB97M-V": 3.9, "PBE0-D3(BJ)": 3.84, "r²SCAN-D4": 3.78, "B2GP-PLYP-D3(BJ)": 3.81, "CCSD(T)": 3.77}, {"member": "e⁻ + SiCl2(NH2) → SiCl2 + NH2⁻", "ωB97M-V": 1.94, "PBE0-D3(BJ)": 2.29, "r²SCAN-D4": 2.36, "B2GP-PLYP-D3(BJ)": 2.13, "CCSD(T)": 1.99}, {"member": "e⁻ + SiCl3(NH2) → SiCl3 + NH2⁻", "ωB97M-V": 4.07, "PBE0-D3(BJ)": 3.94, "r²SCAN-D4": 3.83, "B2GP-PLYP-D3(BJ)": 3.97, "CCSD(T)": 3.99}], "agreement": {"margin": 0.05, "all methods": {"on_each_member's_sign": {"agree": 4, "disagree": 0}, "on_each_pair's_order": {"agree": 4, "disagree": 0, "too_close_to_tell": 2}}, "PBE0-D3(BJ) against ωB97M-V": {"on_each_member's_sign": {"agree": 4, "disagree": 0}, "on_each_pair's_order": {"agree": 5, "disagree": 0, "too_close_to_tell": 1}, "mean_difference": 0.05, "mean_absolute_difference_as_percent_of_the_mean_size": 4.2, "mean_absolute_difference_in_changes_between_members_as_percent_of_their_mean_size": 23.6}, "r²SCAN-D4 against ωB97M-V": {"on_each_member's_sign": {"agree": 4, "disagree": 0}, "on_each_pair's_order": {"agree": 4, "disagree": 0, "too_close_to_tell": 2}, "mean_difference": 0.015, "mean_absolute_difference_as_percent_of_the_mean_size": 5.7, "mean_absolute_difference_in_changes_between_members_as_percent_of_their_mean_size": 32.2}, "B2GP-PLYP-D3(BJ) against ωB97M-V": {"on_each_member's_sign": {"agree": 4, "disagree": 0}, "on_each_pair's_order": {"agree": 6, "disagree": 0}, "mean_difference": -0.0175, "mean_absolute_difference_as_percent_of_the_mean_size": 3.3, "mean_absolute_difference_in_changes_between_members_as_percent_of_their_mean_size": 13.6}, "CCSD(T) against ωB97M-V": {"on_each_member's_sign": {"agree": 4, "disagree": 0}, "on_each_pair's_order": {"agree": 6, "disagree": 0}, "mean_difference": -0.075, "mean_absolute_difference_as_percent_of_the_mean_size": 2.9, "mean_absolute_difference_in_changes_between_members_as_percent_of_their_mean_size": 9.5}}}, {"quantity": "the threshold at 0 K of dissociative ionisation, in eV", "methods_and_checks": ["A threshold is the least energy that an electron has to bring for the parts at rest, with no barrier or resonance calculated, and a negative one means that the step gives out energy. Single points in PySCF, in a triple-zeta basis with diffuse functions (quadruple zeta for CCSD(T)), on ωB97X-D3(BJ) structures, with a shared spin–orbit shift and, unless the value is vertical, zero-point energy. A member may never have been made. Each ion has the lowest form that any start reached. Other isomers weren't searched for, and may lie lower. The check that follows covers only the members that are marked as within it. On 16 measured thresholds of dissociative ionisation (of halomethanes, three hydrides and three carbonyls), ωB97M-V is off by a mean of 0.25 eV (2.1%), which passes the limit of 3% that was set beforehand, as do its trends."], "members": [{"member": "e⁻ + Si(NH2) → Si⁺ + NH2 + 2 e⁻", "ωB97M-V": 12.33, "PBE0-D3(BJ)": 12.53, "r²SCAN-D4": 12.59, "B2GP-PLYP-D3(BJ)": 12.34, "CCSD(T)": 12.45}, {"member": "e⁻ + SiCl(NH2) → SiCl⁺ + NH2 + 2 e⁻", "ωB97M-V": 11.69, "PBE0-D3(BJ)": 11.82, "r²SCAN-D4": 11.8, "B2GP-PLYP-D3(BJ)": 11.73, "CCSD(T)": 11.79}, {"member": "e⁻ + SiCl2(NH2) → SiCl2⁺ + NH2 + 2 e⁻", "ωB97M-V": 12.24, "PBE0-D3(BJ)": 12.29, "r²SCAN-D4": 12.22, "B2GP-PLYP-D3(BJ)": 12.27, "CCSD(T)": 12.34}, {"member": "e⁻ + SiCl3(NH2) → SiCl3⁺ + NH2 + 2 e⁻", "ωB97M-V": 12.49, "PBE0-D3(BJ)": 12.43, "r²SCAN-D4": 12.34, "B2GP-PLYP-D3(BJ)": 12.45, "CCSD(T)": 12.54}], "agreement": {"margin": 0.05, "all methods": {"on_each_member's_sign": {"agree": 4, "disagree": 0}, "on_each_pair's_order": {"agree": 5, "disagree": 1}}, "PBE0-D3(BJ) against ωB97M-V": {"on_each_member's_sign": {"agree": 4, "disagree": 0}, "on_each_pair's_order": {"agree": 5, "disagree": 1}, "mean_difference": 0.08, "mean_absolute_difference_as_percent_of_the_mean_size": 0.9, "mean_absolute_difference_in_changes_between_members_as_percent_of_their_mean_size": 34.5}, "r²SCAN-D4 against ωB97M-V": {"on_each_member's_sign": {"agree": 4, "disagree": 0}, "on_each_pair's_order": {"agree": 5, "disagree": 1}, "mean_difference": 0.05, "mean_absolute_difference_as_percent_of_the_mean_size": 1.1, "mean_absolute_difference_in_changes_between_members_as_percent_of_their_mean_size": 54.6}, "B2GP-PLYP-D3(BJ) against ωB97M-V": {"on_each_member's_sign": {"agree": 4, "disagree": 0}, "on_each_pair's_order": {"agree": 6, "disagree": 0}, "mean_difference": 0.01, "mean_absolute_difference_as_percent_of_the_mean_size": 0.2, "mean_absolute_difference_in_changes_between_members_as_percent_of_their_mean_size": 10.4}, "CCSD(T) against ωB97M-V": {"on_each_member's_sign": {"agree": 4, "disagree": 0}, "on_each_pair's_order": {"agree": 6, "disagree": 0}, "mean_difference": 0.0925, "mean_absolute_difference_as_percent_of_the_mean_size": 0.8, "mean_absolute_difference_in_changes_between_members_as_percent_of_their_mean_size": 8.4}}}, {"quantity": "the threshold at 0 K of dissociative attachment, with the electron on what remains, in eV", "methods_and_checks": ["A threshold is the least energy that an electron has to bring for the parts at rest, with no barrier or resonance calculated, and a negative one means that the step gives out energy. Single points in PySCF, in a triple-zeta basis with diffuse functions (quadruple zeta for CCSD(T)), on ωB97X-D3(BJ) structures, with a shared spin–orbit shift and, unless the value is vertical, zero-point energy. A member may never have been made. Each ion has the lowest form that any start reached. Other isomers weren't searched for, and may lie lower. Thresholds of attachment aren't checked against measurements."], "members": [{"member": "e⁻ + Si(NH2) → Si⁻ + NH2", "ωB97M-V": 3.15, "PBE0-D3(BJ)": 2.9, "r²SCAN-D4": 2.77, "B2GP-PLYP-D3(BJ)": 3.09, "CCSD(T)": 2.94}, {"member": "e⁻ + SiCl(NH2) → SiCl⁻ + NH2", "ωB97M-V": 3.46, "PBE0-D3(BJ)": 3.07, "r²SCAN-D4": 2.95, "B2GP-PLYP-D3(BJ)": 3.29, "CCSD(T)": 3.26}, {"member": "e⁻ + SiCl2(NH2) → SiCl2⁻ + NH2", "ωB97M-V": 1.54, "PBE0-D3(BJ)": 1.53, "r²SCAN-D4": 1.54, "B2GP-PLYP-D3(BJ)": 1.6, "CCSD(T)": 1.56}, {"member": "e⁻ + SiCl3(NH2) → SiCl3⁻ + NH2", "ωB97M-V": 1.71, "PBE0-D3(BJ)": 1.69, "r²SCAN-D4": 1.67, "B2GP-PLYP-D3(BJ)": 1.77, "CCSD(T)": 1.8}], "agreement": {"margin": 0.05, "all methods": {"on_each_member's_sign": {"agree": 4, "disagree": 0}, "on_each_pair's_order": {"agree": 6, "disagree": 0}}, "PBE0-D3(BJ) against ωB97M-V": {"on_each_member's_sign": {"agree": 4, "disagree": 0}, "on_each_pair's_order": {"agree": 6, "disagree": 0}, "mean_difference": -0.168, "mean_absolute_difference_as_percent_of_the_mean_size": 6.8, "mean_absolute_difference_in_changes_between_members_as_percent_of_their_mean_size": 19.0}, "r²SCAN-D4 against ωB97M-V": {"on_each_member's_sign": {"agree": 4, "disagree": 0}, "on_each_pair's_order": {"agree": 6, "disagree": 0}, "mean_difference": -0.232, "mean_absolute_difference_as_percent_of_the_mean_size": 9.4, "mean_absolute_difference_in_changes_between_members_as_percent_of_their_mean_size": 26.0}, "B2GP-PLYP-D3(BJ) against ωB97M-V": {"on_each_member's_sign": {"agree": 4, "disagree": 0}, "on_each_pair's_order": {"agree": 6, "disagree": 0}, "mean_difference": -0.0275, "mean_absolute_difference_as_percent_of_the_mean_size": 3.5, "mean_absolute_difference_in_changes_between_members_as_percent_of_their_mean_size": 11.2}, "CCSD(T) against ωB97M-V": {"on_each_member's_sign": {"agree": 4, "disagree": 0}, "on_each_pair's_order": {"agree": 6, "disagree": 0}, "mean_difference": -0.075, "mean_absolute_difference_as_percent_of_the_mean_size": 5.3, "mean_absolute_difference_in_changes_between_members_as_percent_of_their_mean_size": 15.6}}}]}